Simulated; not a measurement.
{"formula": "TlCuSbBr6", "space_group": "C2", "property": "orbital make-up of the electronic states", "method": {"name": "r²SCAN+U+rVV10 (U = 3 eV on Cu), with Löwdin's projections of the states", "program": "our DFT code", "known_error": "In our tests on eleven compounds of Cr to Ni, VASP's U, which acts on other orbitals than our DFT code's, gave the d states 1 to 9 points more of the valence edge, in one made the lowest empty state another band's, and moved the d states' centre up by up to 0.4 eV and the anion's p down by up to 0.6 in the five where those were compared, while another choice of orbitals often changes a share by 10 to 60% of itself."}, "notes": ["Our DFT code projects the states on free atoms' orbitals, made orthogonal by Löwdin's method, and our own script averages over energy, so counts and shares are approximate.", "A shell's centre is the mean energy of the middle 80% of its filled states, over all its element's atoms, and its marks are the means around their 10% and 90% points. Its count includes its share of the bonds, so a formally empty shell has one too.", "Energies are from the valence-band top, and states are counted down to −12 eV, or −17 for Tl 6s, Tl 6p, Sb 5s, Sb 5p and Br 4p. A shell may have gaps between its marks, so its centre is a mean and needn't be a level. Weight in a distant band can pull a mark far out, and the centre too.", "The U lowers the filled states of the shell that it acts on and raises the empty ones, so these figures depend on its size.", "The shares of the highest filled and the lowest empty state are means over any states that are degenerate with them. Those within 0.3 eV can differ, since a flatter band nearby can outweigh that state.", "The rest of the states lies in shells that aren't named, such as most elements' outer s, or in no orbital, as between the atoms. Most metals' empty p shells aren't projected on, so their neighbours' counts and shares take in part of that weight.", "These states are calculated without spin–orbit coupling, which would split Br 4p, Sb 5p and Tl 6p.", "The remaining notes are on the crystal's structure and ground state.", "In our tests on five chlorides and bromides, the gap in r²SCAN with a U was up to 1.5 eV too narrow.", "r²SCAN+U+rVV10 can choose the wrong magnetic order, or give one to a crystal that really has none.", "Where Cu is beyond divalent, the gap and the moments can be false: r²SCAN with a U gave both to LaCuO₃, whose films are paramagnetic metals (Wang et al., arXiv:2504.07369, 2025)."], "caution": "The crystal's structure or ground state is in some doubt; see the notes after the results.", "structure": {"cell": {"a": 7.25, "b": 11.826, "c": 6.898, "beta": 95.3}, "sites": [["Tl", "2a", 0, 0, 0], ["Cu", "2b", 0, 0.6801, 0.5], ["Sb", "2b", 0, 0.3371, 0.5], ["Br", "4c", 0.1242, 0.5367, 0.7309], ["Br", "4c", 0.1814, 0.1948, 0.7535], ["Br", "4c", 0.175, 0.8264, 0.6967]], "relaxed_in": "r²SCAN+U+rVV10 (U = 3 eV on Cu)", "starting_structure": "a calculated one from the Alexandria database"}, "values": {"filled_shells": {"Tl 6s": {"electrons_per_atom": 1.9, "centre_eV": -3.73, "lower_mark_eV": -5.3, "upper_mark_eV": -0.6}, "Tl 6p": {"electrons_per_atom": 0.8, "centre_eV": null, "lower_mark_eV": null, "upper_mark_eV": -1.2}, "Cu 3d": {"electrons_per_atom": 9.5, "centre_eV": -3.71, "lower_mark_eV": -4.9, "upper_mark_eV": -2.2}, "Sb 5s": {"electrons_per_atom": 2.0, "centre_eV": -7.65, "lower_mark_eV": -11.4, "upper_mark_eV": -0.3}, "Sb 5p": {"electrons_per_atom": 2.1, "centre_eV": null, "lower_mark_eV": null, "upper_mark_eV": -2.6}, "Br 4p": {"electrons_per_atom": 5.4, "centre_eV": -2.22, "lower_mark_eV": -4.4, "upper_mark_eV": -0.8}}, "shares_within_0.3_eV_of_the_valence_band_top_percent": {"Br 4p": 75, "Sb 5s": 16, "Tl 6s": 4, "Cu 3d": 2, "Sb 5p": 1, "Tl 6p": 1, "the rest": 1}, "shares_within_0.3_eV_of_the_conduction_band_bottom_percent": {"Br 4p": 51, "Cu 3d": 41, "Tl 6s": 3, "Tl 6p": 2, "Sb 5p": 1, "Sb 5s": 1, "the rest": 2}, "shares_of_the_highest_filled_state_percent": {"Br 4p": 69, "Sb 5s": 15, "Tl 6s": 12, "Cu 3d": 1, "Sb 5p": 1, "the rest": 2}, "shares_of_the_lowest_empty_state_percent": {"Br 4p": 49, "Cu 3d": 42, "Tl 6s": 3, "Sb 5p": 2, "Tl 6p": 1, "the rest": 3}}, "ground_state": {"method": "r²SCAN+U+rVV10", "program": "our DFT code", "energy_above_hull_meV_per_atom": 60, "magnetic_order": "antiferromagnetic"}, "notes_on_the_results": {"notes": ["Part of Tl 6p lies far down, among the s bands, which pull its lower mark down to −14.8 eV, and can pull its centre too, which comes out at −5.00 eV, so neither is given as a value.", "Part of Sb 5p lies far down, among the s bands, which pull its lower mark down to −12.8 eV, and can pull its centre too, which comes out at −4.50 eV, so neither is given as a value.", "The remaining notes are on the crystal's structure and ground state.", "The electrons with a U may settle in several states, and this is the lowest that a search found in this cell."]}, "run_times": {"this_property": ["Our DFT code, r²SCAN+U+rVV10 single point with density of states (18 atoms, 75 k-points, 324-point k-mesh for the density of states, spin-polarised): 1.8 min on 16 vCPUs (Intel Xeon)."]}}